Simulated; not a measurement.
{"formula": "V2O5", "space_group": "Cmcm", "property": "point defect", "of": {"defect": "interstitial O"}, "method": {"name": "r²SCAN+rVV10 supercell at one k-point, searched from several starting structures in PBEsol, corrected for its size, and set against HSE06's band edges", "program": "VASP 6.6.1, with our DFT code for the band edges and the permittivity, and pydefect 0.10.1 for the correction"}, "notes": ["Charges from +4 to −2 were calculated, in a supercell of 70 atoms whose images lie 9.7 Å apart. There, at one mean-value k-point, away from Γ, VASP relaxed 29 defect structures with PBEsol, and then, with r²SCAN+rVV10, the best at each charge that the defect held. A relaxation stops, often at its first step in the second functional, once it is predicted to gain under 4 meV more in the first or 8 meV in the second, and that gain is counted. One that runs out of steps may have up to 50 meV left. The size correction (after Kumagai and Oba) uses a static permittivity of 3.4 to 17.3 by axis.", "Each charge's spin was chosen at a k-point that splits degenerate levels, and in PBEsol unless another came close there, so a higher one may be the true one. Only its likeliest places were calculated, so a lower one may have been missed. Only the nearest neighbours are listed, so longer bonds may be left out.", "The remaining notes are on the crystal's structure and ground state.", "In our tests on thirteen oxides of pentavalent V, the gap in r²SCAN was from 13% narrower than the measured one to 30% wider, and more often wider."], "caution": "Some of these results are doubtful; see the notes after them.", "structure": {"cell": {"a": 3.529, "b": 9.737, "c": 11.371}, "sites": [["V", "8f", 0, 0.2031, 0.1047], ["O", "4c", 0, 0.2706, 0.25], ["O", "8f", 0, 0.0433, 0.1197], ["O", "8f", 0, 0.2506, 0.5682]], "relaxed_in": "r²SCAN+rVV10", "starting_structure": "a calculated one from the Alexandria database"}, "values": {"stable_charges": null, "transition_levels": null, "formation_energy_with_fermi_level_at_valence_band_top_eV": null, "formation_energy_with_fermi_level_in_mid_gap_eV": null}, "ground_state": {"method": "r²SCAN+rVV10", "program": "our DFT code", "energy_above_hull_meV_per_atom": 58, "magnetic_order": "none"}, "notes_on_the_results": {"notes": ["The band edges are HSE06's, by our DFT code, 3.7 eV apart. Aligned by the mean electrostatic potential, HSE06's valence-band top lies 0.62 eV below r²SCAN+rVV10's, and its conduction-band bottom 0.63 eV above r²SCAN+rVV10's, whose gap is 2.46 eV with the supercell's settings. Unless it is said below, a deep level stays put while those edges move, so its depth changes by that edge's shift.", "The defect's levels aren't settled, since at a charge of +4 the whole cell rearranged. Started from the same rearrangement, the perfect supercell gains nothing that matters in PBEsol, so the rearrangement is the defect's own, and reaches too far for this cell.", "The study goes on without counting those runs of the defect, so none of the numbers below is settled. As the Fermi level rises through the gap, the defect's charge goes from +3 to +1, then 0, then −2. (+3/+1) lies 0.56 eV above the valence-band top and 3.14 eV below the conduction-band bottom. It takes more than one electron at once, but there the charge +2 lies 0.04 eV higher, so near that a negative U isn't shown. (+1/0) lies 1.69 eV above the valence-band top and 2.01 eV below the conduction-band bottom. (0/−2) lies 3.21 eV above the valence-band top and 0.49 eV below the conduction-band bottom. It takes more than one electron at once (negative U), and there the charge −1 lies 0.42 eV higher.", "At a charge of −2, it has 2 V at 1.83 to 1.86 Å, and 3 O atoms have moved 0.7 to 0.8 Å off their sites. At a charge of 0, it has 1 O at 1.45 Å, and one O atom has moved 0.7 Å away from it. At a charge of +1, with one unpaired electron and 85% of the atoms' spin on two O, it has 1 O at 1.32 Å. At a charge of +3, with one unpaired electron and 87% of the atoms' spin on three O, it has 2 O at 1.37 Å, and 4 O atoms have moved 0.7 to 0.9 Å off their sites.", "Formation energy, not settled: 0.80 eV with the Fermi level in mid-gap (−2.01 eV at the valence-band top and −0.17 eV at the conduction-band bottom), with a chemical potential, counted from the element at 0 K, of −0.17 eV for O, in equilibrium with solid V₃O₇ from the Materials Project. By these energies the crystal can't form from O₂ at 1000 K and 1 bar (−1.10 eV for O), so the growth that needs the least of that gas is taken, whether or not it is the best. Where the energy is below zero, the defect would form until it had moved the Fermi level.", "At a charge of +1 the defect can capture an electron from the conduction-band bottom, which frees 2.01 eV. Its luminescence isn't settled, since its levels aren't, so these numbers are only for information. The atoms then move, by 1.9 amu^½ Å in mass-weighted distance, and give 1.01 eV to phonons, so the emission peaks at 0.99 eV. Of that relaxation, 0.25 eV is the correction for the cell's size, mostly for the ions' polarisation beyond it. The motion and its forces are only those within the cell. By the forces that set off that motion, the phonons' mean energy is 83 meV, and so the Huang–Rhys factor is 12. That makes the band 0.68 eV wide at half its height in the cold, and 0.71 eV at 300 K. The two states' parabolas cross 0.24 eV up, which is the classical barrier to capture without light. Any error in HSE06's gap passes into these energies.", "At a charge of +4 and +2 at least one starting structure didn't settle, or rearranged the whole cell, and is left out. Not every starting structure settled in the search for a distortion that traps a hole at a charge of −2, so a lower state at a charge of −1 may have been missed.", "These further numbers aren't settled. Another state at a charge of +4 isn't counted, since the whole cell rearranged. If it is counted, then by r²SCAN+rVV10's own states, at +4, +3, +2, +1, 0, −1 and −2, (+4/+1) lies 0.84 eV above the valence-band top. At a charge of −1 the search for a trapped hole found one that is bound by 2.53 eV, but its level reached the gap's other edge, where this method can't follow it. The distortion that traps the hole costs 0.73 eV, so that its light would peak at 0.44 eV.", "The remaining notes are on the crystal's structure and ground state.", "The crystal lies 58 meV per atom above another structure of this formula, one from our own calculations in space group P4/n.", "Another structure of this formula, a measured one (COD 2020756) in space group Pmmn, lies 44 meV per atom below the crystal."], "on_the_method": {"known_error": "This sort of defect wasn't checked systematically, but donors' levels deeper than 0.1 eV were 0.4 eV from measured ones on average, and anion vacancies' 0.6 eV; formation energies were 0.5 eV off for Schottky and Frenkel pairs, nearly all in halides, and a like calculation of neutral oxygen vacancies was 0.8 eV off."}}, "run_times": {"this_property": ["Our DFT code, r²SCAN single point, 2 runs (14 atoms): 4 s (48 k-points) and 14 s (192 k-points) on 4 vCPUs (AMD EPYC).", "Our DFT code, r²SCAN single point with band energies, 4 runs (14 atoms, 48 k-points): from 6 s (bands at 10 k-points) to 15 s (bands at 77 k-points) on 4 vCPUs (AMD EPYC), summing to 40 s.", "Our DFT code, HSE06 single point with band energies (14 atoms, 54 k-points, bands at 5 k-points): 76 s on 16 vCPUs (AMD EPYC).", "Our DFT code, r²SCAN single point with band energies (14 atoms, 96 k-points, bands at 4 k-points): 9 s on 4 vCPUs (AMD EPYC).", "Our DFT code, r²SCAN DFPT Γ-point phonons, permittivity and Born charges with their ground state (14 atoms, 80 k-points, further k-points of its own for the field's response): 30 s on 16 vCPUs (Intel Xeon).", "pydefect, finite-size charge corrections, 41 runs: 2 to 10 s each on 4 vCPUs (AMD EPYC), summing to 2.4 min.", "Its runs, timed or not, include those on the perfect crystal, and any on an element, but not those behind its hull of competing phases."]}}